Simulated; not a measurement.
{"material": "amorphous Sn₆₅Hf₂₁Ge₁₄ oxide", "family": "amorphous oxide semiconductors", "design": {"base": "Sn", "second": "Hf", "second_percent": 21, "third": "Ge", "third_percent": 14, "fourth": null, "fourth_percent": 0}, "nominal_atomic_percent": {"Ge": 4.67, "Hf": 7.0, "O": 66.67, "Sn": 21.67}, "method": "One cell of this glass, which learned potentials quenched from the melt and DFT then relaxed. One cell's values scatter about the glass's. Springs kept the hot anions from pairing. So fast a quench leaves more disorder than a real glass has, and the composition may really crystallise or unmix. VASP then calculated the cells in r²SCAN+rVV10 at one k-point, without spin. A cell counts as relaxed if no force is over 0.15 eV/Å. A learned potential proposes how the ions follow a strain or a field, and directions in which it slides are pinned. That can leave one cell's modulus a fifth too high. The moduli are Voigt's averages, an upper bound. Neighbours are counted within 1.32 times the cation's usual distance to its three nearest anions, and their means are over the cations. The mean bond length averages each kind of bond's median. The formation energy is from the elements' crystals and molecules, whose runs had their own cutoff and k-meshes, with no correction. The electrons' responses are plain r²SCAN's. The spectrum is of independent electrons on a finer mesh, with the empty bands raised by HSE06's shift. Tauc's line is fitted where α is 30,000 to 200,000 per cm, and no gap is given where it ends well below the cells' lowest transitions. The index is at 633 nm, from ε∞ in a finite field, with that spectrum's dispersion.", "check_against_measurements": {"summary": "Against measurements on dense films and bulk glasses of oxides and oxynitrides, this method's mean error, and its root-mean-square error in a change, were: density 1% low and 5% (45 cases); Young's modulus 18% low and 21% (29 cases); index 1% high and 3% (34 cases); dielectric constant κ 3% low and 37% (76 cases); Tauc gap 13% low and 23% (31 cases, and 1 with no value). Over amorphous materials of all sorts, they were 1% high and 2% for 50 bond lengths, and 1% high and 13% for 53 coordination numbers. No formation energy or thermal conductivity was compared.", "properties": {"density": {"bar": "met", "least_change_taken_as_resolved": "12%"}, "Young's modulus": {"bar": "missed, with an error in a change of 21% (23% among films), against a bar of 11% and 64% for predicting no change", "least_change_taken_as_resolved": "26%"}, "refractive index": {"bar": "missed, with an error in a change of 4.1% among films, against a bar of 3.5% and 19% for predicting no change", "least_change_taken_as_resolved": "7%"}, "dielectric constant κ": {"bar": "missed, with an error in a change of 37% (45% among films), against a bar of 15% and 90% for predicting no change", "least_change_taken_as_resolved": "57%"}, "mean bond length": {"bar": "missed, with an error in a change of 2.7% among films, against a bar of 2% and 22% for predicting no change", "least_change_taken_as_resolved": "4%"}, "mean coordination number": {"bar": "missed, with an error in a change of 13% (15% among films), against a bar of 10% and 69% for predicting no change", "least_change_taken_as_resolved": "17%"}}}, "atoms_in_the_cell": {"Ge": 5, "Hf": 7, "O": 68, "Sn": 22}, "density_g_per_cm3": 6.787, "youngs_modulus_gpa": 115.891, "mean_coordination": 5.853, "mean_bond_length_angstrom": 2.047, "formation_energy_ev_per_atom": -2.115, "static_dielectric_constant": 15.26, "refractive_index": 2.02, "bulk_modulus_gpa": 110.235, "shear_modulus_gpa": 43.74, "electronic_dielectric_constant": 3.924, "hse06_gap_between_levels_at_gamma_ev": 2.933, "failures": [], "structure_from_the_learned_potential": {"cubic_cell_side_angstrom": 10.914, "positions_angstrom": {"Ge": [[3.046, 10.511, 0.692], [0.399, 4.894, 4.516], [10.633, 5.285, 9.111], [1.651, 2.781, 10.568], [3.505, 9.66, 3.299]], "Hf": [[8.203, 4.461, 3.192], [0.21, 9.59, 1.516], [9.677, 7.846, 3.894], [2.885, 4.367, 2.127], [9.635, 2.197, 5.425], [3.644, 10.767, 6.21], [3.746, 5.695, 10.456]], "O": [[3.292, 8.026, 2.584], [8.873, 6.051, 0.416], [10.593, 9.695, 3.405], [8.745, 0.337, 8.567], [5.398, 0.846, 6.296], [6.079, 8.05, 1.141], [8.395, 8.681, 2.317], [5.73, 1.826, 10.913], [6.573, 0.953, 2.538], [2.084, 8.115, 8.101], [6.878, 4.483, 6.351], [4.093, 10.001, 10.277], [3.904, 5.383, 3.699], [4.32, 0.117, 4.265], [0.18, 6.756, 10.077], [7.068, 4.044, 1.476], [5.482, 6.76, 6.164], [9.873, 9.292, 10.674], [0.54, 1.567, 9.902], [2.155, 3.044, 8.453], [2.654, 6.389, 6.262], [4.676, 5.446, 1.243], [0.195, 1.581, 3.95], [3.921, 2.769, 2.459], [6.188, 4.793, 9.737], [1.584, 3.92, 5.306], [2.173, 5.948, 0.76], [0.191, 6.576, 4.927], [9.745, 4.105, 1.702], [8.312, 7.845, 5.26], [10.906, 8.872, 5.733], [0.43, 4.291, 10.404], [9.84, 0.178, 5.772], [7.735, 1.758, 5.981], [2.441, 9.545, 4.802], [9.254, 6.113, 3.101], [7.421, 8.009, 9.586], [8.719, 2.414, 3.377], [0.296, 10.316, 8.201], [5.506, 8.5, 3.765], [10.072, 0.476, 1.239], [5.895, 2.261, 8.397], [2.043, 10.454, 2.237], [1.785, 0.755, 6.123], [7.494, 9.676, 6.977], [4.298, 3.829, 6.344], [9.738, 4.198, 4.799], [5.947, 10.648, 8.925], [3.163, 3.776, 10.813], [8.635, 2.387, 10.85], [9.009, 4.744, 8.906], [4.521, 7.456, 9.461], [7.103, 10.245, 4.382], [4.491, 10.272, 1.843], [2.948, 1.235, 10.891], [10.877, 7.649, 1.839], [6.196, 3.182, 3.915], [1.295, 2.811, 1.445], [3.872, 5.289, 8.372], [10.173, 7.91, 7.974], [1.037, 5.005, 2.883], [6.552, 5.839, 3.575], [7.334, 10.154, 0.395], [3.205, 0.612, 8.111], [1.634, 9.462, 0.014], [4.665, 9.09, 6.719], [10.621, 2.433, 7.078], [0.648, 5.436, 7.624]], "Sn": [[2.459, 4.405, 7.014], [1.095, 1.32, 7.983], [6.614, 9.811, 2.388], [0.036, 5.756, 1.146], [6.491, 8.543, 5.573], [5.782, 8.969, 10.09], [8.309, 7.963, 0.426], [5.717, 2.584, 1.763], [4.533, 1.093, 9.543], [0.676, 10.66, 4.799], [0.849, 7.308, 6.667], [5.74, 4.17, 7.899], [6.315, 1.211, 4.535], [7.002, 0.716, 7.563], [3.997, 7.322, 7.476], [9.508, 9.66, 7.132], [10.363, 2.239, 2.159], [4.966, 6.886, 2.637], [5.434, 4.866, 4.977], [7.977, 4.274, 10.586], [0.582, 8.679, 9.397], [8.808, 0.464, 10.554]]}}, "structure_relaxed_by_dft": {"cubic_cell_side_angstrom": 10.913, "positions_angstrom": {"Ge": [[3.046, 10.505, 0.694], [0.391, 4.895, 4.515], [10.622, 5.292, 9.111], [1.656, 2.787, 10.553], [3.507, 9.657, 3.304]], "Hf": [[8.206, 4.457, 3.182], [0.191, 9.605, 1.51], [9.696, 7.851, 3.885], [2.892, 4.359, 2.128], [9.633, 2.194, 5.441], [3.644, 10.771, 6.214], [3.792, 5.687, 10.462]], "O": [[3.3, 8.012, 2.612], [8.84, 6.047, 0.43], [10.595, 9.713, 3.406], [8.732, 0.316, 8.563], [5.393, 0.858, 6.291], [6.085, 8.037, 1.13], [8.404, 8.688, 2.314], [5.72, 1.779, 0.006], [6.588, 0.96, 2.531], [2.088, 8.123, 8.103], [6.879, 4.489, 6.369], [4.083, 9.98, 10.274], [3.914, 5.379, 3.706], [4.329, 0.12, 4.264], [0.151, 6.765, 10.092], [7.077, 4.023, 1.472], [5.487, 6.76, 6.167], [9.86, 9.298, 10.673], [0.523, 1.562, 9.914], [2.151, 3.031, 8.465], [2.659, 6.398, 6.254], [4.698, 5.415, 1.267], [0.228, 1.597, 3.969], [3.927, 2.757, 2.48], [6.147, 4.8, 9.748], [1.58, 3.925, 5.315], [2.192, 5.945, 0.757], [0.182, 6.579, 4.933], [9.743, 4.086, 1.675], [8.318, 7.848, 5.246], [10.907, 8.875, 5.725], [0.438, 4.292, 10.391], [9.838, 0.18, 5.768], [7.735, 1.759, 5.988], [2.452, 9.556, 4.824], [9.299, 6.097, 3.086], [7.426, 8.013, 9.568], [8.732, 2.406, 3.383], [0.279, 10.309, 8.204], [5.536, 8.485, 3.758], [10.048, 0.502, 1.243], [5.889, 2.271, 8.405], [2.039, 10.436, 2.242], [1.775, 0.753, 6.139], [7.486, 9.672, 6.973], [4.288, 3.824, 6.346], [9.727, 4.194, 4.802], [5.929, 10.641, 8.908], [3.185, 3.775, 10.808], [8.567, 2.394, 10.721], [8.988, 4.769, 8.899], [4.544, 7.448, 9.444], [7.109, 10.252, 4.378], [4.501, 10.261, 1.845], [2.933, 1.23, 10.886], [10.873, 7.66, 1.839], [6.222, 3.19, 3.928], [1.313, 2.826, 1.446], [3.847, 5.291, 8.377], [10.175, 7.899, 7.962], [1.043, 5.005, 2.885], [6.574, 5.826, 3.574], [7.324, 10.165, 0.39], [3.2, 0.603, 8.111], [1.618, 9.468, 0.012], [4.662, 9.091, 6.716], [10.611, 2.446, 7.101], [0.661, 5.452, 7.633]], "Sn": [[2.451, 4.402, 7.026], [1.078, 1.313, 7.996], [6.612, 9.816, 2.381], [0.041, 5.757, 1.156], [6.497, 8.542, 5.569], [5.786, 8.974, 10.083], [8.303, 7.96, 0.418], [5.71, 2.582, 1.752], [4.52, 1.089, 9.539], [0.683, 10.665, 4.803], [0.86, 7.316, 6.663], [5.72, 4.176, 7.901], [6.321, 1.213, 4.53], [6.992, 0.723, 7.566], [3.998, 7.325, 7.473], [9.498, 9.652, 7.126], [10.399, 2.247, 2.187], [4.98, 6.876, 2.643], [5.442, 4.858, 4.98], [7.958, 4.288, 10.575], [0.572, 8.678, 9.396], [8.798, 0.478, 10.546]]}}, "run_times": ["melt and quench on the learned potential PET-MAD-S 1.6 (with VASP's single points, to correct its pressure), 6 runs (99 to 102 atoms): 3,122 to 4,733 s each on 16 vCPUs (AMD EPYC).", "r²SCAN+rVV10 relaxation in VASP, 6 runs (99 to 102 atoms): 658 to 5,388 s each on 16 vCPUs (AMD EPYC, Intel Xeon).", "r²SCAN response to a field in VASP, 4 runs (99 to 102 atoms): 1,119 to 2,655 s each on 16 vCPUs (AMD EPYC, Intel Xeon).", "r²SCAN+rVV10 force constants in VASP, 4 runs (99 to 102 atoms): 1,283 to 1,520 s each on 16 vCPUs (AMD EPYC, Intel Xeon).", "r²SCAN+rVV10 elastic constants in VASP, 6 runs (99 to 102 atoms): 2,081 to 3,079 s each on 16 vCPUs (AMD EPYC, Intel Xeon).", "HSE06 levels in VASP, 4 runs (99 to 102 atoms): 302 to 406 s each on 16 vCPUs (AMD EPYC).", "r²SCAN optical spectrum in VASP, 4 runs (99 to 102 atoms): 1,898 to 2,774 s each on 16 vCPUs (AMD EPYC, Intel Xeon)."]}